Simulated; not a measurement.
{"formula": "Gd3NbO4S3", "space_group": "Pna2_1", "property": "band gap", "method": {"name": "HSE06, without phonons or spin–orbit coupling", "program": "dft", "known_error": "In our tests on 25 oxides of early transition metals to which it gave 2 to 4 eV, HSE06 missed the measured gap, mostly an edge of absorption, by 0.4 eV on average, and was usually too wide."}, "notes": ["HSE06 with spin–orbit coupling isn't set up here for magnets.", "The remaining notes are on the crystal's structure and ground state.", "r²SCAN can choose the wrong magnetic order, or give one to a crystal that really has none."], "caution": "The crystal's structure or ground state is in some doubt; see the notes after the results.", "structure": {"cell": {"a": 6.651, "b": 14.26, "c": 7.595}, "sites": [["Gd", "4a", 0.2172, 0.1558, 0], ["Gd", "4a", 0.2237, 0.918, 0.2441], ["Gd", "4a", 0.2267, 0.1644, 0.4892], ["Nb", "4a", 0.1802, 0.9279, 0.756], ["O", "4a", 0.1161, 0.8684, 0.9723], ["O", "4a", 0.1225, 0.887, 0.523], ["O", "4a", 0.1344, 0.0721, 0.2536], ["O", "4a", 0.1426, 0.0621, 0.7382], ["S", "4a", 0.0017, 0.2729, 0.7515], ["S", "4a", 0.0253, 0.4938, 0.4692], ["S", "4a", 0.0481, 0.2972, 0.2364]], "relaxed_in": "r²SCAN", "starting_structure": "a measured one from the Crystallography Open Database"}, "values": {"band_gap_eV": 3.41, "gap_type": "direct", "valence_top_at": "Γ", "conduction_bottom_at": "Γ", "least_direct_gap_eV": 3.41, "band_gap_with_spin_orbit_eV": null}, "ground_state": {"method": "r²SCAN", "program": "dft", "energy_above_hull_meV_per_atom": 0, "band_gap_eV": 2.64, "magnetic_order": "antiferromagnetic", "kind_of_order_is_decided_in_this_method": false}, "notes_on_the_results": {"notes": ["The remaining notes are on the crystal's structure and ground state.", "The magnetic order is undecided, since the lowest states are too close to rank with confidence."]}, "run_times": {"this_property": ["HSE06 single point with band energies (44 atoms, 8 k-points, bands at 4 k-points, spin-polarised): 80 s on 32 vCPUs (AMD EPYC)."]}}